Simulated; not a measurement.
{"material": "HfMo₂ on AlSb(001)", "family": "metallic compounds on III–V and II–VI semiconductors", "design": {"semiconductor": "AlSb", "face": "(001)", "contact": "HfMo2"}, "name": "HfMo₂ on AlSb(001)", "semiconductor": "AlSb", "semiconductor_face": "(001)", "contact": "HfMo2", "contact_structure": "relaxed from COD 1522747", "contact_space_group": "Fd-3m", "spin": "none, so any magnetic order is left out", "terminating_element": null, "segregated_element": null, "method": "Periodic cells of alternating semiconductor and contact, each with two interfaces and its own orientation of the contact, which takes the strain. The learned potential PET-MAD chose each cell's endings and arrangement. Our DFT code then relaxed all but the semiconductor's middle in r²SCAN (PAW, 480 eV). A barrier joins r²SCAN's Fermi level to the bulk's HSE06 band edges through the electrostatic potential in that middle, with spin–orbit coupling in the valence edge. It and the interface energy are means of the cell's two interfaces. The interface energy is against the bulk semiconductor and the strained contact, whose strain energy is the learned potential's, at the chemical potentials given, which are in the middle of any range that is left free, and against the pure element for any added atoms. That with no reservoir has each cell at the potentials that favour it least, of those that the two crystals allow. A relaxation has settled once its forces are under 0.12 eV/Å and the next step promises under 0.03 eV, or once they are under 0.35 eV/Å and two steps have gained under 0.03 eV.", "check_against_measurements": {"summary": "This method failed its comparison with measurements on such contacts. Against 47 published barriers of cleanly laid contacts on III–V crystals, nearly all pure metals and two on an antimony-covered face, it was 0.30 eV off (root mean square), and 0.19 eV too low on average. The difference between two contacts on one crystal was 0.22 eV off, which is worse than the 0.17 eV of predicting none, though the difference between two semiconductors under one metal did beat that. These compounds, the ordered alloys and interface energies are unchecked. So these values are this method's, and aren't known to be a real contact's.", "properties": {}}, "notes": ["every interface is clean and at 0 K; the search lets the outer 3 to 4 Å of each crystal mix, which for a reactive metal can take up most or all of the contact, as that may be only 11 Å thick", "the search is short and can miss the lowest arrangement, and the barriers have no image lowering or band bending", "the k-mesh is shifted to leave out the zone's centre, so states at a band's very edge aren't sampled; a negative barrier means that the Fermi level lies in the band, and its size is rough", "VASP supplied the band edges' small steps from the k-mesh to the true extrema, and the spin–orbit shift"], "caution": "Some of these results are doubtful; see the notes after them.", "electron_barrier_eV": 0.89, "hole_barrier_eV": 0.68, "hse06_band_gap_eV": 1.57, "interface_energy_J_per_m2": 0.83, "interface_energy_with_no_reservoir_J_per_m2": 0.97, "values_are": "means over the cells", "cells_without_a_result": 0, "barrier_standard_error_eV": 0.16, "barrier_standard_error_is": "from the difference between a cell's two interfaces", "chemical_potentials_against_the_elements_eV": {"Al": -0.27, "Sb": -0.27, "Hf": -0.25, "Mo": -0.13}, "cells": [{"contact_face": "(110)", "contact_strains_percent": [0.3, -5.5], "area_angstrom2": 114.6, "formula": "Al48Hf37Mo65Sb49", "electron_barrier_eV": 0.82, "hole_barrier_eV": 0.75, "interface_energy_J_per_m2": 0.83, "rough_electron_barriers_at_the_semiconductors_upper_and_lower_faces_from_the_field_in_its_middle_eV": [1.06, 0.58], "k_mesh": [4, 2, 1], "largest_force_eV_per_angstrom": 0.08, "relaxation_settled": true, "thickest_mixed_layer_angstrom": 2.8, "contact_atoms": 102, "contact_atoms_over_3.6_angstrom_from_the_semiconductors": 64, "structure_from_the_learned_potential": {"lattice_angstrom": [[8.74, 0.0, 0.0], [0.0, 13.11, 0.0], [-2.417, 4.243, 39.406]], "species": ["Mo", "Mo", "Mo", "Mo", "Mo", "Hf", "Mo", "Hf", "Hf", "Hf", "Hf", "Hf", "Mo", "Mo", "Mo", "Mo", "Mo", "Mo", "Hf", "Hf", "Al", "Hf", "Hf", "Hf", "Hf", "Mo", "Mo", "Mo", "Mo", "Mo", "Al", "Al", "Al", "Al", "Al", "Sb", "Sb", "Sb", "Sb", "Hf", "Sb", "Sb", "Sb", "Al", "Al", "Al", "Al", "Al", "Al", "Sb", "Sb", "Sb", "Sb", "Sb", "Sb", "Al", "Al", "Al", "Al", "Al", "Al", "Sb", "Sb", "Sb", "Sb", "Sb", "Sb", "Al", "Al", "Al", "Al", "Al", "Al", "Sb", "Sb", "Sb", "Sb", "Sb", "Sb", "Al", "Al", "Al", "Al", "Al", "Al", "Sb", "Sb", "Sb", "Sb", "Sb", "Sb", "Al", "Al", "Al", "Al", "Al", "Al", "Sb", "Sb", "Sb", "Sb", "Sb", "Sb", "Al", "Al", "Al", "Al", "Al", "Al", "Sb", "Sb", "Sb", "Sb", "Sb", "Sb", "Al", "Al", "Al", "Al", "Al", "Al", "Sb", "Sb", "Sb", "Sb", "Sb", "Sb", "Mo", "Mo", "Mo", "Mo", "Mo", "Mo", "Hf", "Hf", "Hf", "Hf", "Hf", "Hf", "Mo", "Mo", "Mo", "Mo", "Mo", "Mo", "Hf", "Hf", "Hf", "Hf", "Hf", "Hf", "Mo", "Mo", "Mo", "Mo", "Mo", "Mo", "Mo", "Mo", "Mo", "Mo", "Mo", "Mo", "Mo", "Mo", "Mo", "Hf", "Hf", "Hf", "Mo", "Mo", "Mo", "Hf", "Hf", "Hf", "Mo", "Mo", "Mo", "Mo", "Mo", "Mo", "Mo", "Mo", "Mo", "Hf", "Hf", "Hf", "Mo", "Mo", "Mo", "Hf", "Hf", "Hf", "Mo", "Mo", "Mo", "Mo", "Mo", "Mo"], "cartesian_positions_angstrom": [[3.862, 2.303, -15.625], [2.394, 4.505, -15.579], [5.314, 0.094, -15.587], [8.233, 8.87, -15.572], [6.786, 11.054, -15.558], [8.226, 3.926, -15.573], [0.924, 6.674, -15.537], [8.23, 0.697, -15.57], [5.304, 8.296, -15.54], [5.313, 5.052, -15.557], [2.388, 12.648, -15.548], [2.414, 9.406, -15.505], [5.981, 2.326, -14.253], [1.761, 2.31, -14.235], [7.48, 6.658, -14.152], [3.111, 6.664, -14.128], [4.597, 11.04, -14.122], [0.233, 11.062, -14.118], [6.767, 9.382, -13.02], [3.806, 0.582, -13.015], [8.246, 2.336, -13.006], [3.856, 4.011, -12.952], [0.944, 8.329, -12.939], [0.872, 4.976, -12.925], [6.83, 12.808, -12.903], [0.934, 0.106, -12.796], [3.858, 8.862, -12.718], [6.724, 4.473, -12.682], [5.277, 6.704, -12.672], [2.427, 11.003, -12.514], [1.853, 2.288, -11.628], [7.76, 6.791, -11.512], [4.91, 11.156, -11.512], [2.83, 6.628, -11.504], [8.655, 10.934, -11.489], [5.58, 2.146, -11.444], [6.036, 8.688, -10.292], [2.389, 12.921, -10.27], [2.07, 9.084, -10.229], [8.118, 2.146, -10.178], [2.191, 4.395, -10.009], [6.692, 4.832, -9.906], [6.892, 12.542, -9.91], [8.477, 8.792, -8.743], [4.558, 13.023, -8.556], [4.119, 8.742, -8.456], [4.44, 4.393, -8.489], [0.334, 12.952, -8.449], [0.086, 4.505, -8.348], [4.393, 2.148, -7.026], [4.332, 6.551, -6.941], [4.35, 10.918, -6.934], [-0.002, 2.158, -7.015], [0.018, 6.718, -6.955], [0.025, 10.822, -6.924], [6.555, 10.925, -5.408], [6.555, 2.185, -5.408], [6.555, 6.555, -5.408], [2.185, 10.925, -5.408], [2.185, 2.185, -5.408], [2.185, 6.555, -5.408], [6.555, 0.0, -3.863], [6.555, 4.37, -3.863], [6.555, 8.74, -3.863], [2.185, 0.0, -3.863], [2.185, 4.37, -3.863], [2.185, 8.74, -3.863], [0.0, 8.74, -2.318], [0.0, 13.11, -2.318], [0.0, 4.37, -2.318], [4.37, 8.74, -2.318], [4.37, 13.11, -2.318], [4.37, 4.37, -2.318], [0.0, 10.925, -0.772], [0.0, 2.185, -0.772], [0.0, 6.555, -0.772], [4.37, 10.925, -0.772], [4.37, 2.185, -0.772], [4.37, 6.555, -0.772], [2.185, 6.555, 0.772], [2.185, 10.925, 0.772], [2.185, 2.185, 0.772], [6.555, 6.555, 0.772], [6.555, 10.925, 0.772], [6.555, 2.185, 0.772], [2.185, 8.74, 2.318], [2.185, 0.0, 2.318], [2.185, 4.37, 2.318], [6.555, 8.74, 2.318], [6.555, 0.0, 2.318], [6.555, 4.37, 2.318], [4.37, 4.37, 3.863], [4.37, 8.74, 3.863], [4.37, 13.11, 3.863], [0.0, 4.37, 3.863], [0.0, 8.74, 3.863], [0.0, 13.11, 3.863], [4.37, 6.555, 5.408], [4.37, 10.925, 5.408], [4.37, 2.185, 5.408], [0.0, 6.555, 5.408], [0.0, 10.925, 5.408], [0.0, 2.185, 5.408], [6.549, 2.182, 6.933], [6.546, 6.525, 6.958], [6.544, 10.967, 6.958], [2.188, 2.181, 6.933], [2.194, 6.509, 6.958], [2.192, 10.954, 6.96], [6.638, 8.746, 8.456], [2.12, 8.73, 8.456], [6.432, 4.334, 8.503], [2.304, 0.032, 8.508], [2.229, 4.324, 8.521], [6.509, 0.039, 8.522], [4.379, 8.737, 9.854], [0.026, 0.154, 9.999], [8.705, 4.223, 9.998], [0.01, 8.728, 10.157], [4.418, 0.563, 10.246], [4.317, 3.808, 10.253], [3.83, 6.588, 11.397], [4.882, 10.887, 11.4], [1.774, 2.068, 11.462], [6.948, 2.294, 11.46], [0.888, 11.088, 11.462], [7.817, 6.387, 11.46], [4.359, 2.176, 12.538], [5.806, 0.017, 12.864], [8.727, 8.735, 12.86], [2.91, 4.343, 12.866], [1.486, 6.574, 12.904], [7.227, 10.9, 12.915], [5.85, 8.198, 13.015], [2.861, 9.278, 13.022], [2.941, 12.59, 13.022], [5.773, 4.879, 13.019], [0.041, 3.898, 13.07], [8.676, 0.467, 13.076], [2.174, 2.175, 14.247], [6.547, 2.186, 14.246], [3.656, 6.578, 14.256], [5.063, 10.891, 14.26], [7.994, 6.537, 14.289], [0.726, 10.934, 14.294], [4.368, 0.558, 15.582], [4.348, 3.801, 15.58], [1.442, 8.186, 15.643], [7.275, 9.286, 15.644], [1.471, 4.937, 15.651], [7.247, 12.536, 15.658], [5.812, 6.54, 15.637], [2.904, 10.93, 15.642], [4.356, 8.733, 15.646], [7.265, 4.348, 15.645], [1.447, 0.007, 15.649], [8.727, 2.178, 15.658], [6.535, 2.176, 17.005], [0.713, 10.928, 17.029], [3.636, 6.556, 17.02], [2.174, 2.177, 17.006], [5.078, 10.913, 17.021], [7.996, 6.539, 17.022], [2.903, 4.356, 18.356], [5.805, 13.101, 18.367], [8.723, 8.736, 18.368], [5.807, 4.906, 18.371], [8.719, 0.54, 18.393], [2.896, 9.29, 18.382], [4.356, 2.174, 18.36], [7.265, 10.917, 18.391], [1.447, 6.548, 18.377], [8.731, 3.814, 18.386], [2.903, 12.563, 18.38], [5.816, 8.185, 18.383], [2.167, 2.172, 19.742], [5.079, 10.922, 19.749], [7.996, 6.544, 19.73], [6.539, 2.173, 19.741], [0.712, 10.925, 19.748], [3.622, 6.543, 19.739], [7.262, 4.345, 21.115], [1.437, 13.1, 21.138], [4.354, 8.742, 21.112], [1.432, 4.895, 21.085], [4.35, 0.541, 21.103], [7.262, 9.282, 21.099], [8.724, 2.163, 21.134], [2.894, 10.925, 21.126], [5.814, 6.545, 21.099], [4.357, 3.814, 21.094], [7.27, 12.56, 21.117], [1.444, 8.198, 21.086], [6.537, 2.179, 22.494], [0.696, 10.918, 22.495], [3.616, 6.547, 22.436], [2.172, 2.167, 22.496], [5.081, 10.915, 22.49], [8.002, 6.545, 22.444]]}, "structure_relaxed_in_r2scan": {"lattice_angstrom": [[8.74, 0.0, 0.0], [0.0, 13.11, 0.0], [-2.416, 4.29, 39.518]], "species": ["Mo", "Mo", "Mo", "Mo", "Mo", "Hf", "Mo", "Hf", "Hf", "Hf", "Hf", "Hf", "Mo", "Mo", "Mo", "Mo", "Mo", "Mo", "Hf", "Hf", "Al", "Hf", "Hf", "Hf", "Hf", "Mo", "Mo", "Mo", "Mo", "Mo", "Al", "Al", "Al", "Al", "Al", "Sb", "Sb", "Sb", "Sb", "Hf", "Sb", "Sb", "Sb", "Al", "Al", "Al", "Al", "Al", "Al", "Sb", "Sb", "Sb", "Sb", "Sb", "Sb", "Al", "Al", "Al", "Al", "Al", "Al", "Sb", "Sb", "Sb", "Sb", "Sb", "Sb", "Al", "Al", "Al", "Al", "Al", "Al", "Sb", "Sb", "Sb", "Sb", "Sb", "Sb", "Al", "Al", "Al", "Al", "Al", "Al", "Sb", "Sb", "Sb", "Sb", "Sb", "Sb", "Al", "Al", "Al", "Al", "Al", "Al", "Sb", "Sb", "Sb", "Sb", "Sb", "Sb", "Al", "Al", "Al", "Al", "Al", "Al", "Sb", "Sb", "Sb", "Sb", "Sb", "Sb", "Al", "Al", "Al", "Al", "Al", "Al", "Sb", "Sb", "Sb", "Sb", "Sb", "Sb", "Mo", "Mo", "Mo", "Mo", "Mo", "Mo", "Hf", "Hf", "Hf", "Hf", "Hf", "Hf", "Mo", "Mo", "Mo", "Mo", "Mo", "Mo", "Hf", "Hf", "Hf", "Hf", "Hf", "Hf", "Mo", "Mo", "Mo", "Mo", "Mo", "Mo", "Mo", "Mo", "Mo", "Mo", "Mo", "Mo", "Mo", "Mo", "Mo", "Hf", "Hf", "Hf", "Mo", "Mo", "Mo", "Hf", "Hf", "Hf", "Mo", "Mo", "Mo", "Mo", "Mo", "Mo", "Mo", "Mo", "Mo", "Hf", "Hf", "Hf", "Mo", "Mo", "Mo", "Hf", "Hf", "Hf", "Mo", "Mo", "Mo", "Mo", "Mo", "Mo"], "cartesian_positions_angstrom": [[3.862, 2.263, -15.662], [2.399, 4.467, -15.634], [5.323, 0.055, -15.621], [8.236, 8.82, -15.618], [6.781, 11.009, -15.598], [8.222, 3.879, -15.627], [0.927, 6.619, -15.593], [8.238, 0.636, -15.606], [5.305, 8.248, -15.583], [5.31, 5.011, -15.594], [2.394, 12.601, -15.594], [2.413, 9.356, -15.564], [5.986, 2.278, -14.274], [1.763, 2.257, -14.26], [7.467, 6.581, -14.192], [3.14, 6.638, -14.147], [4.572, 10.958, -14.149], [0.253, 11.041, -14.154], [6.773, 9.301, -13.082], [3.793, 0.53, -13.062], [8.267, 2.282, -13.051], [3.818, 3.962, -13.01], [0.958, 8.29, -13.036], [0.875, 4.902, -12.986], [6.821, 12.78, -12.952], [0.923, 0.013, -12.811], [3.873, 8.811, -12.732], [6.712, 4.44, -12.742], [5.276, 6.625, -12.64], [2.417, 10.956, -12.51], [1.824, 2.236, -11.651], [7.826, 6.776, -11.578], [4.97, 11.098, -11.549], [2.771, 6.586, -11.521], [8.596, 10.842, -11.535], [5.515, 2.108, -11.465], [6.092, 8.726, -10.283], [2.427, 12.904, -10.276], [2.031, 8.999, -10.246], [8.086, 2.198, -10.225], [2.148, 4.351, -10.022], [6.666, 4.89, -9.962], [6.942, 12.557, -9.944], [8.472, 8.827, -8.701], [4.588, 13.081, -8.557], [4.118, 8.777, -8.488], [4.42, 4.417, -8.507], [0.359, 12.993, -8.443], [0.034, 4.541, -8.357], [4.39, 2.181, -7.009], [4.331, 6.584, -6.956], [4.353, 10.945, -6.948], [-0.005, 2.19, -7.008], [0.01, 6.735, -6.934], [0.024, 10.865, -6.912], [6.555, 10.925, -5.408], [6.555, 2.185, -5.408], [6.555, 6.555, -5.408], [2.185, 10.925, -5.408], [2.185, 2.185, -5.408], [2.185, 6.555, -5.408], [6.555, 0.0, -3.863], [6.555, 4.37, -3.863], [6.555, 8.74, -3.863], [2.185, 0.0, -3.863], [2.185, 4.37, -3.863], [2.185, 8.74, -3.863], [0.0, 8.74, -2.318], [0.0, 13.11, -2.318], [0.0, 4.37, -2.318], [4.37, 8.74, -2.318], [4.37, 13.11, -2.318], [4.37, 4.37, -2.318], [0.0, 10.925, -0.772], [0.0, 2.185, -0.772], [0.0, 6.555, -0.772], [4.37, 10.925, -0.772], [4.37, 2.185, -0.772], [4.37, 6.555, -0.772], [2.185, 6.555, 0.772], [2.185, 10.925, 0.772], [2.185, 2.185, 0.772], [6.555, 6.555, 0.772], [6.555, 10.925, 0.772], [6.555, 2.185, 0.772], [2.185, 8.74, 2.318], [2.185, 0.0, 2.318], [2.185, 4.37, 2.318], [6.555, 8.74, 2.318], [6.555, 0.0, 2.318], [6.555, 4.37, 2.318], [4.37, 4.37, 3.863], [4.37, 8.74, 3.863], [4.37, 13.11, 3.863], [0.0, 4.37, 3.863], [0.0, 8.74, 3.863], [0.0, 13.11, 3.863], [4.37, 6.555, 5.408], [4.37, 10.925, 5.408], [4.37, 2.185, 5.408], [0.0, 6.555, 5.408], [0.0, 10.925, 5.408], [0.0, 2.185, 5.408], [6.552, 2.189, 6.942], [6.549, 6.499, 6.957], [6.543, 10.95, 6.954], [2.187, 2.175, 6.942], [2.197, 6.521, 6.953], [2.191, 10.972, 6.955], [6.648, 8.724, 8.453], [2.098, 8.746, 8.45], [6.471, 4.335, 8.536], [2.261, 0.025, 8.532], [2.251, 4.341, 8.51], [6.479, 0.022, 8.509], [4.371, 8.73, 9.822], [-0.036, 0.143, 10.025], [8.768, 4.215, 10.031], [0.006, 8.726, 10.189], [4.409, 0.598, 10.271], [4.316, 3.755, 10.27], [3.813, 6.605, 11.383], [4.903, 10.857, 11.385], [1.747, 2.08, 11.446], [6.966, 2.269, 11.447], [0.951, 11.106, 11.476], [7.759, 6.36, 11.476], [4.356, 2.175, 12.538], [5.812, 0.0, 12.833], [8.726, 8.732, 12.835], [2.901, 4.35, 12.832], [1.483, 6.599, 12.927], [7.229, 10.862, 12.931], [5.852, 8.213, 13.024], [2.859, 9.251, 13.025], [2.975, 12.612, 13.023], [5.739, 4.846, 13.023], [0.049, 3.902, 13.086], [8.664, 0.45, 13.087], [2.194, 2.176, 14.24], [6.52, 2.171, 14.243], [3.64, 6.56, 14.264], [5.07, 10.899, 14.267], [7.984, 6.543, 14.305], [0.728, 10.92, 14.306], [4.371, 0.56, 15.612], [4.341, 3.786, 15.609], [1.443, 8.171, 15.653], [7.267, 9.292, 15.653], [1.461, 4.934, 15.649], [7.252, 12.525, 15.652], [5.814, 6.534, 15.65], [2.9, 10.925, 15.657], [4.355, 8.729, 15.659], [7.266, 4.334, 15.662], [1.446, 0.015, 15.665], [8.726, 2.174, 15.667], [6.536, 2.178, 17.026], [0.711, 10.931, 17.043], [3.631, 6.546, 17.041], [2.175, 2.168, 17.022], [5.082, 10.915, 17.043], [8.001, 6.531, 17.041], [2.9, 4.352, 18.4], [5.813, 13.104, 18.406], [8.725, 8.735, 18.414], [5.802, 4.899, 18.388], [8.721, 0.54, 18.416], [2.891, 9.288, 18.403], [4.355, 2.172, 18.403], [7.265, 10.918, 18.421], [1.447, 6.545, 18.412], [8.736, 3.805, 18.41], [2.908, 12.556, 18.4], [5.819, 8.179, 18.397], [2.171, 2.172, 19.788], [5.08, 10.916, 19.791], [7.994, 6.542, 19.768], [6.543, 2.173, 19.787], [0.715, 10.922, 19.786], [3.632, 6.545, 19.778], [7.262, 4.347, 21.158], [1.443, 13.102, 21.176], [4.36, 8.734, 21.152], [1.433, 4.904, 21.158], [4.348, 0.541, 21.171], [7.26, 9.288, 21.154], [8.728, 2.167, 21.172], [2.893, 10.92, 21.164], [5.819, 6.543, 21.151], [4.362, 3.805, 21.156], [7.279, 12.551, 21.18], [1.449, 8.188, 21.149], [6.541, 2.172, 22.551], [0.71, 10.922, 22.552], [3.626, 6.553, 22.505], [2.175, 2.173, 22.556], [5.08, 10.912, 22.54], [8.002, 6.539, 22.498]]}}, {"contact_face": "(111)", "contact_strains_percent": [-1.8, -5.5], "area_angstrom2": 114.6, "formula": "Al48Hf41Mo63Sb49", "electron_barrier_eV": 0.95, "hole_barrier_eV": 0.62, "interface_energy_J_per_m2": 0.83, "rough_electron_barriers_at_the_semiconductors_upper_and_lower_faces_from_the_field_in_its_middle_eV": [1.17, 0.73], "k_mesh": [4, 2, 1], "largest_force_eV_per_angstrom": 0.03, "relaxation_settled": true, "thickest_mixed_layer_angstrom": 2.7, "contact_atoms": 104, "contact_atoms_over_3.6_angstrom_from_the_semiconductors": 69, "structure_from_the_learned_potential": {"lattice_angstrom": [[-8.74, 0.0, 0.0], [-4.37, -13.11, 0.0], [1.725, -0.106, 39.938]], "species": ["Mo", "Mo", "Mo", "Mo", "Mo", "Mo", "Mo", "Mo", "Mo", "Mo", "Mo", "Mo", "Mo", "Mo", "Mo", "Hf", "Hf", "Hf", "Hf", "Hf", "Mo", "Mo", "Mo", "Mo", "Sb", "Hf", "Hf", "Hf", "Hf", "Hf", "Sb", "Sb", "Sb", "Sb", "Sb", "Sb", "Al", "Al", "Al", "Al", "Al", "Al", "Sb", "Sb", "Sb", "Sb", "Sb", "Sb", "Al", "Al", "Al", "Al", "Al", "Al", "Sb", "Sb", "Sb", "Sb", "Sb", "Sb", "Al", "Al", "Al", "Al", "Al", "Al", "Sb", "Sb", "Sb", "Sb", "Sb", "Sb", "Al", "Al", "Al", "Al", "Al", "Al", "Sb", "Sb", "Sb", "Sb", "Sb", "Sb", "Al", "Al", "Al", "Al", "Al", "Al", "Sb", "Sb", "Sb", "Sb", "Sb", "Sb", "Al", "Al", "Al", "Al", "Al", "Al", "Sb", "Sb", "Sb", "Sb", "Sb", "Sb", "Al", "Al", "Al", "Al", "Al", "Al", "Sb", "Sb", "Hf", "Sb", "Sb", "Sb", "Al", "Sb", "Al", "Al", "Al", "Al", "Hf", "Hf", "Hf", "Hf", "Hf", "Mo", "Al", "Mo", "Mo", "Mo", "Hf", "Hf", "Hf", "Hf", "Hf", "Mo", "Mo", "Mo", "Mo", "Mo", "Mo", "Mo", "Mo", "Mo", "Mo", "Mo", "Mo", "Mo", "Mo", "Mo", "Hf", "Hf", "Hf", "Hf", "Hf", "Mo", "Mo", "Mo", "Mo", "Mo", "Hf", "Hf", "Hf", "Hf", "Hf", "Mo", "Mo", "Mo", "Mo", "Mo", "Mo", "Mo", "Mo", "Mo", "Mo", "Mo", "Mo", "Mo", "Mo", "Mo", "Hf", "Hf", "Hf", "Hf", "Hf", "Mo", "Mo", "Mo", "Mo", "Mo", "Hf", "Hf", "Hf", "Hf", "Hf"], "cartesian_positions_angstrom": [[-8.325, -10.699, -14.471], [-3.947, -10.667, -14.455], [-8.313, -2.781, -14.448], [-3.949, -2.822, -14.44], [-1.763, -1.489, -14.459], [-3.96, -0.208, -14.442], [-6.145, -9.356, -14.419], [-8.31, -0.174, -14.44], [-8.308, -8.056, -14.398], [-8.301, -5.426, -14.393], [-6.134, -4.12, -14.392], [-3.956, -8.04, -14.385], [-10.51, -6.738, -14.386], [-10.516, -12.003, -14.414], [-3.945, -5.445, -14.37], [-6.121, -11.974, -12.98], [-10.49, -9.394, -12.926], [-1.718, -4.093, -12.881], [-6.158, -1.504, -12.833], [-6.106, -6.753, -12.715], [-7.645, -4.029, -12.113], [-7.64, -9.415, -12.108], [-11.965, -11.919, -12.05], [-3.179, -6.78, -11.98], [-3.251, -1.526, -11.959], [-4.658, -4.16, -11.727], [-4.714, -9.407, -11.716], [-9.099, -6.768, -11.719], [-9.004, -1.392, -11.754], [-9.058, -11.945, -11.726], [-10.907, -8.953, -10.122], [-2.202, -4.845, -10.086], [-6.247, -11.916, -10.139], [-6.566, -0.51, -10.028], [-6.628, -5.193, -9.866], [-6.688, -8.191, -9.849], [-8.592, -12.996, -8.705], [-13.089, -13.045, -8.538], [-4.366, -4.393, -8.493], [-4.378, -8.744, -8.505], [-8.821, -4.405, -8.488], [-8.853, -8.725, -8.355], [-8.777, -6.526, -6.876], [-8.768, -2.162, -7.01], [-4.345, -6.563, -6.948], [-4.33, -2.11, -7.059], [-8.749, -10.969, -6.951], [-4.347, -10.909, -6.93], [-6.555, -10.925, -5.408], [-6.555, -6.555, -5.408], [-10.925, -10.925, -5.408], [-2.185, -6.555, -5.408], [-2.185, -2.185, -5.408], [-6.555, -2.185, -5.408], [-6.555, -8.74, -3.863], [-6.555, -4.37, -3.863], [-10.925, -8.74, -3.863], [-2.185, -4.37, -3.863], [-6.555, -13.11, -3.863], [-10.925, -13.11, -3.863], [0.0, 0.0, -2.318], [-4.37, -8.74, -2.318], [-4.37, 0.0, -2.318], [-8.74, -8.74, -2.318], [-8.74, -4.37, -2.318], [-4.37, -4.37, -2.318], [-4.37, -10.925, -0.772], [-4.37, -6.555, -0.772], [-8.74, -10.925, -0.772], [-8.74, -6.555, -0.772], [-8.74, -2.185, -0.772], [-4.37, -2.185, -0.772], [-6.555, -2.185, 0.772], [-10.925, -10.925, 0.772], [-2.185, -2.185, 0.772], [-6.555, -10.925, 0.772], [-6.555, -6.555, 0.772], [-10.925, -6.555, 0.772], [-10.925, -13.11, 2.318], [-10.925, -8.74, 2.318], [-6.555, -13.11, 2.318], [-6.555, -8.74, 2.318], [-6.555, -4.37, 2.318], [-2.185, -4.37, 2.318], [-4.37, -4.37, 3.863], [-4.37, 0.0, 3.863], [-8.74, -4.37, 3.863], [0.0, 0.0, 3.863], [-4.37, -8.74, 3.863], [-8.74, -8.74, 3.863], [-4.37, -2.185, 5.408], [-8.74, -10.925, 5.408], [-8.74, -2.185, 5.408], [-4.37, -10.925, 5.408], [-4.37, -6.555, 5.408], [-8.74, -6.555, 5.408], [-2.148, -6.57, 6.947], [-2.153, -2.173, 6.982], [-6.6, -6.567, 6.968], [-6.597, -2.172, 7.012], [-10.924, -10.929, 6.907], [-6.554, -10.875, 6.926], [-10.849, -8.768, 8.443], [-6.725, -8.756, 8.495], [-1.967, -4.396, 8.494], [-6.741, -4.397, 8.544], [-6.326, -13.033, 8.535], [-11.041, -13.031, 8.545], [-8.699, -12.304, 9.557], [-4.333, -4.576, 9.647], [-4.403, -9.352, 9.665], [-8.84, -9.561, 10.125], [-4.226, -11.928, 10.273], [-8.766, -4.463, 10.541], [-4.369, -2.059, 10.658], [-4.378, -6.929, 10.97], [-2.224, -0.302, 11.56], [-8.753, -7.154, 11.82], [-8.468, -1.532, 11.854], [-6.493, -10.552, 11.99], [-8.88, -11.957, 12.152], [-11.222, -10.407, 12.198], [-6.334, -3.04, 12.186], [-2.31, -3.101, 12.2], [-2.308, -5.66, 12.232], [-6.441, -5.769, 12.259], [-8.71, -4.274, 13.704], [-4.378, -12.126, 13.752], [-8.82, -9.442, 13.826], [-4.35, -1.567, 13.803], [-4.3, -6.85, 13.969], [-1.447, -1.593, 14.141], [-5.794, -9.393, 14.252], [-10.275, -12.114, 14.293], [-10.16, -6.903, 14.329], [-5.792, -4.303, 14.311], [-7.329, -12.079, 14.77], [-7.279, -1.629, 14.855], [-2.892, -4.233, 14.921], [-7.285, -6.864, 14.931], [-11.674, -9.475, 15.03], [-5.146, -10.79, 16.482], [-7.293, -9.484, 16.493], [-9.469, -2.908, 16.468], [-0.756, -0.292, 16.471], [-2.91, -1.592, 16.499], [-9.468, -5.546, 16.539], [-9.483, -10.794, 16.551], [-5.105, -0.3, 16.531], [-7.288, -4.236, 16.532], [-5.128, -8.188, 16.585], [-11.687, -12.11, 16.538], [-5.09, -2.915, 16.553], [-9.474, -8.18, 16.594], [-5.099, -5.552, 16.616], [-2.921, -6.859, 16.63], [-2.907, -4.211, 18.24], [-7.301, -1.612, 18.203], [-7.288, -12.092, 18.197], [-11.68, -9.485, 18.271], [-7.296, -6.85, 18.261], [-8.77, -9.477, 18.806], [-4.384, -6.838, 18.839], [-8.746, -4.228, 18.771], [-4.386, -1.602, 18.772], [-4.378, -12.118, 18.77], [-10.212, -6.845, 19.386], [-5.844, -4.222, 19.363], [-1.471, -1.605, 19.322], [-10.216, -12.103, 19.345], [-5.853, -9.477, 19.354], [-8.04, -8.159, 21.04], [-3.66, -5.534, 21.052], [-8.037, -2.923, 21.006], [-3.658, -0.297, 21.006], [-3.67, -10.793, 21.017], [-8.037, -10.782, 21.003], [-3.669, -8.164, 21.049], [-8.035, -5.54, 21.044], [-3.656, -2.913, 21.016], [-8.034, -0.308, 21.013], [-10.227, -9.474, 21.047], [-5.852, -6.85, 21.048], [-1.473, -4.225, 21.022], [-5.843, -1.611, 21.006], [-5.847, -12.099, 20.996], [-10.224, -6.844, 22.725], [-5.85, -4.228, 22.708], [-1.485, -1.609, 22.692], [-10.221, -12.098, 22.685], [-5.856, -9.465, 22.697], [-7.324, -12.085, 23.228], [-11.692, -9.47, 23.262], [-7.31, -6.847, 23.285], [-2.956, -4.244, 23.259], [-7.301, -1.614, 23.23], [-8.778, -9.466, 23.804], [-4.402, -6.847, 23.855], [-8.779, -4.223, 23.815], [-4.393, -1.607, 23.807], [-4.414, -12.103, 23.776]]}, "structure_relaxed_in_r2scan": {"lattice_angstrom": [[-8.74, 0.0, 0.0], [-4.37, -13.11, 0.0], [1.684, -0.113, 40.028]], "species": ["Mo", "Mo", "Mo", "Mo", "Mo", "Mo", "Mo", "Mo", "Mo", "Mo", "Mo", "Mo", "Mo", "Mo", "Mo", "Hf", "Hf", "Hf", "Hf", "Hf", "Mo", "Mo", "Mo", "Mo", "Sb", "Hf", "Hf", "Hf", "Hf", "Hf", "Sb", "Sb", "Sb", "Sb", "Sb", "Sb", "Al", "Al", "Al", "Al", "Al", "Al", "Sb", "Sb", "Sb", "Sb", "Sb", "Sb", "Al", "Al", "Al", "Al", "Al", "Al", "Sb", "Sb", "Sb", "Sb", "Sb", "Sb", "Al", "Al", "Al", "Al", "Al", "Al", "Sb", "Sb", "Sb", "Sb", "Sb", "Sb", "Al", "Al", "Al", "Al", "Al", "Al", "Sb", "Sb", "Sb", "Sb", "Sb", "Sb", "Al", "Al", "Al", "Al", "Al", "Al", "Sb", "Sb", "Sb", "Sb", "Sb", "Sb", "Al", "Al", "Al", "Al", "Al", "Al", "Sb", "Sb", "Sb", "Sb", "Sb", "Sb", "Al", "Al", "Al", "Al", "Al", "Al", "Sb", "Sb", "Hf", "Sb", "Sb", "Sb", "Al", "Sb", "Al", "Al", "Al", "Al", "Hf", "Hf", "Hf", "Hf", "Hf", "Mo", "Al", "Mo", "Mo", "Mo", "Hf", "Hf", "Hf", "Hf", "Hf", "Mo", "Mo", "Mo", "Mo", "Mo", "Mo", "Mo", "Mo", "Mo", "Mo", "Mo", "Mo", "Mo", "Mo", "Mo", "Hf", "Hf", "Hf", "Hf", "Hf", "Mo", "Mo", "Mo", "Mo", "Mo", "Hf", "Hf", "Hf", "Hf", "Hf", "Mo", "Mo", "Mo", "Mo", "Mo", "Mo", "Mo", "Mo", "Mo", "Mo", "Mo", "Mo", "Mo", "Mo", "Mo", "Hf", "Hf", "Hf", "Hf", "Hf", "Mo", "Mo", "Mo", "Mo", "Mo", "Hf", "Hf", "Hf", "Hf", "Hf"], "cartesian_positions_angstrom": [[-8.275, -10.674, -14.456], [-3.898, -10.655, -14.458], [-8.27, -2.789, -14.431], [-3.898, -2.792, -14.437], [-1.714, -1.476, -14.475], [-3.914, -0.197, -14.433], [-6.113, -9.34, -14.433], [-8.272, -0.167, -14.425], [-8.274, -8.047, -14.423], [-8.27, -5.419, -14.427], [-6.102, -4.109, -14.39], [-3.924, -8.032, -14.401], [-10.471, -6.739, -14.414], [-10.475, -11.992, -14.42], [-3.908, -5.436, -14.384], [-6.077, -11.946, -12.996], [-10.457, -9.382, -12.942], [-1.689, -4.113, -12.902], [-6.119, -1.471, -12.825], [-6.1, -6.73, -12.755], [-7.637, -3.978, -12.082], [-7.624, -9.485, -12.073], [-11.939, -11.829, -12.052], [-3.183, -6.796, -12.008], [-3.226, -1.539, -11.902], [-4.65, -4.154, -11.734], [-4.703, -9.354, -11.732], [-9.074, -6.786, -11.77], [-9.009, -1.358, -11.762], [-9.043, -11.932, -11.688], [-10.905, -8.999, -10.161], [-2.169, -4.877, -10.13], [-6.24, -11.695, -10.192], [-6.68, -0.477, -10.026], [-6.642, -5.148, -9.862], [-6.705, -8.135, -9.864], [-8.64, -13.011, -8.782], [-13.226, -13.086, -8.55], [-4.339, -4.388, -8.522], [-4.384, -8.773, -8.541], [-8.842, -4.42, -8.471], [-8.873, -8.749, -8.369], [-8.78, -6.553, -6.872], [-8.775, -2.181, -6.989], [-4.337, -6.576, -6.965], [-4.341, -2.101, -7.078], [-8.748, -10.996, -6.962], [-4.353, -10.93, -6.939], [-6.555, -10.925, -5.408], [-6.555, -6.555, -5.408], [-10.925, -10.925, -5.408], [-2.185, -6.555, -5.408], [-2.185, -2.185, -5.408], [-6.555, -2.185, -5.408], [-6.555, -8.74, -3.863], [-6.555, -4.37, -3.863], [-10.925, -8.74, -3.863], [-2.185, -4.37, -3.863], [-6.555, -13.11, -3.863], [-10.925, -13.11, -3.863], [0.0, 0.0, -2.318], [-4.37, -8.74, -2.318], [-4.37, 0.0, -2.318], [-8.74, -8.74, -2.318], [-8.74, -4.37, -2.318], [-4.37, -4.37, -2.318], [-4.37, -10.925, -0.772], [-4.37, -6.555, -0.772], [-8.74, -10.925, -0.772], [-8.74, -6.555, -0.772], [-8.74, -2.185, -0.772], [-4.37, -2.185, -0.772], [-6.555, -2.185, 0.772], [-10.925, -10.925, 0.772], [-2.185, -2.185, 0.772], [-6.555, -10.925, 0.772], [-6.555, -6.555, 0.772], [-10.925, -6.555, 0.772], [-10.925, -13.11, 2.318], [-10.925, -8.74, 2.318], [-6.555, -13.11, 2.318], [-6.555, -8.74, 2.318], [-6.555, -4.37, 2.318], [-2.185, -4.37, 2.318], [-4.37, -4.37, 3.863], [-4.37, 0.0, 3.863], [-8.74, -4.37, 3.863], [0.0, 0.0, 3.863], [-4.37, -8.74, 3.863], [-8.74, -8.74, 3.863], [-4.37, -2.185, 5.408], [-8.74, -10.925, 5.408], [-8.74, -2.185, 5.408], [-4.37, -10.925, 5.408], [-4.37, -6.555, 5.408], [-8.74, -6.555, 5.408], [-2.145, -6.601, 6.935], [-2.158, -2.157, 6.971], [-6.605, -6.571, 6.966], [-6.595, -2.158, 7.009], [-10.923, -10.935, 6.914], [-6.554, -10.872, 6.924], [-10.848, -8.785, 8.459], [-6.757, -8.762, 8.494], [-2.001, -4.403, 8.433], [-6.772, -4.394, 8.532], [-6.328, -13.027, 8.514], [-11.056, -13.034, 8.551], [-8.702, -12.364, 9.585], [-4.352, -4.597, 9.63], [-4.428, -9.372, 9.644], [-8.853, -9.579, 10.18], [-4.255, -11.912, 10.264], [-8.857, -4.455, 10.503], [-4.324, -2.085, 10.654], [-4.377, -6.933, 10.973], [-2.224, -0.31, 11.569], [-8.763, -7.083, 11.811], [-8.469, -1.537, 11.908], [-6.481, -10.577, 12.006], [-8.885, -11.988, 12.146], [-11.26, -10.31, 12.279], [-6.292, -2.991, 12.229], [-2.287, -3.086, 12.247], [-2.337, -5.636, 12.262], [-6.414, -5.792, 12.302], [-8.658, -4.279, 13.737], [-4.376, -12.107, 13.772], [-8.798, -9.46, 13.802], [-4.303, -1.562, 13.804], [-4.258, -6.87, 13.968], [-1.425, -1.57, 14.172], [-5.785, -9.396, 14.283], [-10.27, -12.12, 14.265], [-10.13, -6.918, 14.323], [-5.691, -4.309, 14.286], [-7.321, -12.07, 14.806], [-7.265, -1.635, 14.857], [-2.859, -4.235, 14.945], [-7.283, -6.862, 14.95], [-11.65, -9.464, 15.076], [-5.129, -10.797, 16.517], [-7.293, -9.476, 16.529], [-9.443, -2.895, 16.508], [-0.74, -0.295, 16.489], [-2.907, -1.602, 16.521], [-9.455, -5.529, 16.584], [-9.471, -10.794, 16.555], [-5.097, -0.299, 16.525], [-7.269, -4.227, 16.558], [-5.118, -8.175, 16.603], [-11.659, -12.096, 16.552], [-5.083, -2.921, 16.556], [-9.457, -8.159, 16.597], [-5.098, -5.543, 16.592], [-2.904, -6.847, 16.628], [-2.905, -4.218, 18.249], [-7.288, -1.603, 18.211], [-7.291, -12.094, 18.203], [-11.662, -9.478, 18.279], [-7.298, -6.847, 18.26], [-8.764, -9.482, 18.842], [-4.382, -6.843, 18.868], [-8.75, -4.217, 18.836], [-4.381, -1.603, 18.807], [-4.383, -12.112, 18.801], [-10.217, -6.846, 19.405], [-5.847, -4.224, 19.385], [-1.476, -1.603, 19.355], [-10.218, -12.101, 19.367], [-5.856, -9.475, 19.378], [-8.035, -8.159, 21.083], [-3.659, -5.536, 21.096], [-8.029, -2.919, 21.058], [-3.656, -0.296, 21.054], [-3.665, -10.792, 21.066], [-8.032, -10.781, 21.067], [-3.662, -8.161, 21.099], [-8.033, -5.54, 21.086], [-3.66, -2.916, 21.072], [-8.028, -0.307, 21.053], [-10.222, -9.478, 21.091], [-5.844, -6.849, 21.084], [-1.482, -4.224, 21.08], [-5.837, -1.611, 21.059], [-5.845, -12.097, 21.048], [-10.214, -6.848, 22.795], [-5.84, -4.232, 22.787], [-1.47, -1.607, 22.756], [-10.207, -12.107, 22.762], [-5.844, -9.47, 22.76], [-7.311, -12.088, 23.305], [-11.675, -9.468, 23.323], [-7.309, -6.845, 23.32], [-2.944, -4.238, 23.335], [-7.293, -1.62, 23.293], [-8.772, -9.476, 23.888], [-4.408, -6.845, 23.939], [-8.777, -4.227, 23.906], [-4.39, -1.607, 23.91], [-4.402, -12.093, 23.857]]}}], "notes_on_the_results": {"notes": ["in all of its cells the two crystals have mixed, so the interface isn't abrupt: the barrier there is that of the mixed layer found, and not of the contact's own crystal and face, and the interface energy includes the heat of that reaction, as far as this thin cell and short search let it go", "the search could add or remove atoms at the chemical potentials given, as if from a reservoir, and the interface energy includes what that gained; had the two crystals been their only source, with pure elements left over, the same cells would give 0.97 J/m², or less if those elements reacted in turn"]}, "run_times": ["structure search with the learned potential PET-MAD, 2 runs (199 to 201 atoms): 1,622 to 1,663 s each on 16 vCPUs (AMD EPYC).", "r²SCAN relaxation in our DFT code, 2 runs (199 to 201 atoms): 277 to 292 s each on 60 vCPUs (AMD EPYC, Intel Xeon).", "r²SCAN single point in our DFT code (199 atoms): 863 s on 60 vCPUs (AMD EPYC).", "r²SCAN single point in our DFT code (201 atoms): 272 s on 60 vCPUs (AMD EPYC)."]}